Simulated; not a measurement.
{"formula": "SrAl2S4", "space_group": "Fddd", "property": "point defect", "of": {"defect": "Mn on Al's site", "site": ["Al", "32h", 0.084, 0.303, 0.2499]}, "method": {"name": "HSE06 supercell at one k-point, with the atoms held where r²SCAN left them after a search in PBEsol, and corrected for its size", "program": "VASP 6.6.1, with our DFT code for the band gap and the permittivities, and pydefect 0.10.1 for the correction", "known_error": "Twelve levels of V to Ni in five semiconductors, none an oxide or halide, lay 0.2 eV too near the valence band on average and up to 0.75."}, "notes": ["Where Mn has a partly filled d or f shell, its levels are less sure, since its structures and spins come from semilocal functionals, and a hybrid too can misplace such a shell.", "Only the nearest neighbours are listed, so longer bonds may be left out.", "The remaining notes are on the crystal's structure and ground state.", "The gap in r²SCAN is typically 20 to 30% too narrow, by our tests."], "caution": "Some of these results are doubtful; see the notes after them.", "values": {"host_band_gap_eV": 4.81, "stable_charges": [1, 0, -1], "transition_levels": [{"charges": "+1/0", "above_valence_band_eV": 0.61, "below_conduction_band_eV": 4.2}, {"charges": "0/-1", "above_valence_band_eV": 1.4, "below_conduction_band_eV": 3.41}]}, "structure": {"origin_choice": 2, "cell": {"a": 12.174, "b": 20.55, "c": 21.04}, "sites": [["Sr", "8a", 0.125, 0.125, 0.125], ["Sr", "8b", 0.125, 0.125, 0.625], ["Sr", "16g", 0.125, 0.125, 0.3736], ["Al", "32h", 0.084, 0.303, 0.2499], ["Al", "32h", 0.1219, 0.2627, 0.7504], ["S", "32h", 0.0007, 0, 0.9189], ["S", "32h", 0.0009, 0.2503, 0.6693], ["S", "32h", 0.0097, 0.3459, 0.4992], ["S", "32h", 0.014, 0.0747, 0.7507]], "relaxed_in": "r²SCAN", "starting_structure": "a calculated one from the Materials Project"}, "ground_state": {"method": "r²SCAN", "program": "our DFT code", "energy_above_hull_meV_per_atom": 0, "magnetic_order": "none"}, "notes_on_the_results": {"notes": ["Charges from +4 to −4 were calculated, in a supercell of 56 atoms whose images lie 11.9 Å apart. There, at one mean-value k-point, away from Γ, VASP relaxed 58 defect structures with PBEsol, and then, with r²SCAN, the best at each charge that the defect held. A relaxation stops, often at its first step in the second functional, once it is predicted to gain under 4 meV more in the first or 8 meV in the second, and that gain is counted. One that runs out of steps may have up to 50 meV left. The size correction (after Kumagai and Oba) uses a static permittivity of 7.4 to 8.2 by axis. Of two sites it is on the one that is lowest at a charge of +4, by 0.37 eV in PBEsol. Its other charges were started only there, and on another site its levels may differ.", "VASP then ran HSE06 on six of the defect's structures and on the perfect cell, with the atoms held. Those are the states that were stable in r²SCAN or might become so, with any other spin that lay lowest in PBEsol but that neither of the two could hold, and the hybrid hasn't tested any other charge. The valence-band top is the perfect cell's highest level, moved by r²SCAN's step from its k-point to the true top, and the gap of 4.8 eV is HSE06's by our DFT code.", "As the Fermi level rises through the gap, the defect's charge goes from +1 to 0, then −1. (+1/0) lies 0.61 eV above the valence-band top and 4.20 eV below the conduction-band bottom. (0/−1) lies 1.40 eV above the valence-band top and 3.41 eV below the conduction-band bottom.", "Counting from the valence-band top, the study from r²SCAN's energies, in the same gap, has (+1/0) at 1.03 eV; (0/−1) at 1.81 eV.", "At a charge of +1, with three unpaired electrons and 86% of the atoms' spin on one Mn, it has 4 S at 2.21 Å, where Al had 4 S at 2.24 to 2.27 Å. At a charge of 0, with four unpaired electrons and 94% of the atoms' spin on one Mn, it has 4 S at 2.28 to 2.33 Å, where Al had 4 S at 2.24 to 2.27 Å. At a charge of −1, with five unpaired electrons and 98% of the atoms' spin on one Mn, it has 4 S at 2.36 to 2.42 Å, where Al had 4 S at 2.24 to 2.27 Å.", "In HSE06 some of the charge is in a band at a charge of +4 and +3, so those are left out.", "HSE06 often makes so wide a gap too narrow, by a few tenths of an eV or, in the widest, by over 2 eV, so levels may lie further from one edge or both than is given, and one just inside the true gap may be missed."]}, "run_times": {"this_property": ["Our DFT code, r²SCAN single point (56 atoms, 2×2×2 k-mesh): 31 s on 4 vCPUs (AMD EPYC).", "Our DFT code, HSE06 single point with band energies (56 atoms, 4 k-points, bands at 1 k-point): 3.6 min on 32 vCPUs (AMD EPYC).", "Our DFT code, r²SCAN single point with band energies (56 atoms, 3×3×3 k-mesh, bands at 4 k-points): 23 s on 16 vCPUs (AMD EPYC).", "Our DFT code, r²SCAN DFPT Γ-point phonons, permittivity and Born charges with their ground state (56 atoms, 2×2×2 k-mesh, further k-points of its own for the field's response): 3.5 min on 16 vCPUs (AMD EPYC).", "pydefect, finite-size charge corrections, 67 runs: 2 to 4 s each on 4 vCPUs, summing to 2.5 min.", "Its runs, timed or not, include those on the perfect crystal, and the semilocal search for the defect's structures."]}}